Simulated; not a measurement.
{"formula": "Co3Mn3S8", "space_group": "R-3m", "property": "relaxed structure and formation energy", "method": {"name": "r²SCAN", "program": "dft", "known_error": "On magnetic metals in our tests, it missed measured formation enthalpies by 0.08 eV per atom and volumes by 2% on average. Its competing phases and elements may have used any of our builds. Put on one zero, their energies agreed within 0.13 meV per atom in nine of ten, but about one magnetic run in fifty ended in another state."}, "notes": ["A learned potential took the relaxation's first steps, and DFT finished it. No distortion of lower symmetry was looked for, except any that an order of spins or orbitals brings, so the crystal may be unstable against one.", "The hull is built from a list of measured and predicted phases of these elements, in the same method. Most of those were relaxed by a learned potential and then loosely by DFT, which in a few left the potential's cell as it was.", "In our tests the cohesive energies of 22 transition metals missed by 0.4 eV per atom on average, and a compound carries its elements' errors in proportion.", "The states at the Fermi level are averaged over about 0.1 eV.", "A label such as Mn1 counts that element's sites, in the structure's order.", "Our list of phases has no other structure of this formula, so none was compared.", "Without a U, r²SCAN can turn an insulating sulfide or selenide with moments into a metal, as r²SCAN did GaV₄S₈ in our tests, though most such metals had no gap in HSE06 either.", "r²SCAN can give a metal moments that are too large, or that the real one lacks, and can choose the wrong order."], "caution": "Some of these results are doubtful; see the notes after them.", "values": {"formation_energy_eV_per_atom": -0.718, "energy_above_hull_meV_per_atom": 46, "cohesive_energy_eV_per_atom": 4.11, "band_gap_eV": 0.0, "states_at_fermi_level_per_eV_per_atom": 0.3, "unenhanced_sommerfeld_coefficient_mJ_per_K2_per_mol_of_atoms": 0.7, "density_g_per_cm3": 4.26, "volume_Å3_per_atom": 16.65, "magnetic_order": "ferrimagnetic", "kind_of_order_is_decided_in_this_method": false, "net_moment_μB_per_formula_unit": 3.94, "dimensions_of_bonding": 3, "is_polar": false, "nearest_neighbours_Å": {"Co–S": 2.28, "Mn–S": 2.34}, "neighbours": {"Co": "6 S (4 at 2.28 and 2 at 2.30 Å) [CoS₆ octahedron, angles 82 to 98°]", "Mn1": "6 S at 2.41 Å [MnS₆ octahedron, angles 81 to 99°]", "Mn2": "4 S (3 at 2.34 and 1 at 2.38 Å) [MnS₄ tetrahedron]", "S1": "3 Co at 2.30 Å and 1 Mn at 2.38 Å", "S2": "2 Co at 2.28 Å and 2 Mn at 2.34 and 2.41 Å"}, "shortest_distances_of_other_pairs_Å": {"Co–Co": 3.45, "Co–Mn": 3.46}, "lowest_mixture_of_other_formulas": [{"formula": "MnS", "space_group": "F-43m", "share_of_atoms": 0.429, "formation_energy_eV_per_atom": -1.12, "structure_is_from": "the Materials Project"}, {"formula": "CoS2", "space_group": "Pa-3", "share_of_atoms": 0.321, "formation_energy_eV_per_atom": -0.46, "structure_is_from": "the Materials Project"}, {"formula": "Co3S4", "space_group": "Fd-3m", "share_of_atoms": 0.25, "formation_energy_eV_per_atom": -0.541, "structure_is_from": "the Materials Project"}], "energy_above_that_mixture_meV_per_atom": 46}, "structure": {"cell": {"a": 6.891, "c": 17.009}, "sites": [["Co", "9d", 0.5, 0, 0.5], ["Mn", "3a", 0, 0, 0], ["Mn", "6c", 0, 0, 0.3745], ["S", "6c", 0, 0, 0.2345], ["S", "18h", 0.152, 0.848, 0.0931]], "relaxed_in": "r²SCAN", "before_relaxation": {"source": "a calculated one from the Alexandria database", "space_group": "R-3m", "cell": {"a": 6.859, "c": 16.819}, "sites": [["Co", "9d", 0.5, 0, 0.5], ["Mn", "3a", 0, 0, 0], ["Mn", "6c", 0, 0, 0.3741], ["S", "6c", 0, 0, 0.2348], ["S", "18h", 0.1495, 0.8505, 0.0911]]}}, "notes_on_the_results": {"notes": ["Through its 6 S, Co shares edges with 4 Co and 2 Mn, and corners with 6 Mn. Through its 6 S, Mn1 shares edges with 6 Co, and corners with 6 Mn (Mn–S–Mn 117°). Through its 4 S, Mn2 shares corners with 9 Co and 3 Mn (Mn–S–Mn 117°).", "The formation energy is relative to ferromagnetic fcc Co (lower in r²SCAN than its usual form), antiferromagnetic δ-Mn (lower in r²SCAN than its usual form) and orthorhombic S₈.", "The MnS in the mixture lies 45 meV per atom below its usual form, which is in space group Fm-3m (COD 9008675).", "The magnetic order is undecided, since most of the net moment is that of Mn spins, alone or in chains or layers, on which the other spins' couplings largely cancel, and no order was obtained that differs only in that these alternate.", "The Mn ions lie on a symmetry axis and, by a rough count from the net moment, may have their d level partly filled, and no run started from a Jahn–Teller distortion that alternates from ion to ion. So r²SCAN could have missed a gap that needs such a distortion, or an order of the orbitals or charges.", "In its magnetic order, a distortion shifts atoms by up to 0.02 Å, which is averaged out in the structure that is given.", "It has no gap, as the valence and conduction bands overlap, by at least 0.69 eV."]}, "run_times": {"relaxation_and_ground_state": ["The learned potential PET-OMat, first guess at the structure, which DFT may not use (14 atoms): 11 s on 4 vCPUs (AMD EPYC).", "r²SCAN single point (14 atoms, 50 k-points, spin-polarised): 19 s on 4 vCPUs (AMD EPYC).", "r²SCAN single point, 24 runs (spin-polarised): from 8 s (14 atoms, 6×6×6 k-mesh, light settings) to 31 s (28 atoms, 108 k-points, light settings) on 16 vCPUs (AMD EPYC), summing to 6.0 min.", "r²SCAN relaxation, 2 runs (14 atoms, spin-polarised): 15 s (196 k-points, 5 steps) and 27 s (6×6×6 k-mesh, 10 steps) on 16 vCPUs (AMD EPYC).", "r²SCAN single point with band energies, 5 runs (14 atoms, 7×7×7 k-mesh, spin-polarised): from 14 s (bands at 22 k-points) to 52 s (bands at 360 k-points) on 16 vCPUs (AMD EPYC), summing to 2.1 min.", "Together these used 2.4 vCPU-hours."]}}